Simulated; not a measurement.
{"formula": "Rh4Pd", "space_group": "Immm", "property": "Bader charges", "method": {"name": "r²SCAN, with Bader's analysis of the density", "program": "our DFT code", "known_error": "In our tests on over 100 crystals, our DFT code's and VASP's mean charges of an element differed by 0.01 e in the median, and by about 0.3 e at most, in perchlorates, where our DFT code's match a calculation with all the electrons."}, "notes": ["A Bader charge is not an oxidation state: in a salt it's usually smaller, and in an alloy it also counts how the atoms share the space.", "Our own script averages the atoms' charges, and gives any maximum of the density on a bond between two like atoms of a non-metal or metalloid to those atoms.", "Electrons between the atoms, as in an electride, count as an atom's unless the density has a maximum there."], "values": {"mean_charges_e": {"Rh": 0.02, "Pd": -0.07}, "mean_basin_volumes_Å3": {"Rh": 13.9, "Pd": 14.0}}, "structure": {"cell": {"a": 2.703, "b": 3.813, "c": 13.529}, "sites": [["Rh", "4i", 0, 0, 0.2014], ["Rh", "4i", 0, 0, 0.398], ["Pd", "2a", 0, 0, 0]], "relaxed_in": "r²SCAN", "starting_structure": "a calculated one from the Alexandria database"}, "ground_state": {"method": "r²SCAN", "program": "our DFT code", "energy_above_hull_meV_per_atom": 54, "magnetic_order": "none"}, "run_times": {"this_property": ["Our DFT code, r²SCAN single point with Bader charges (5 atoms, 1,280 k-points): 20 s on 4 vCPUs (AMD EPYC)."]}}